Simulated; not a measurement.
{"formula": "AgZnGaS3", "space_group": "Cm", "property": "surface energy and band edges", "of": {"face": "(0 1 0)", "termination": "AgZnGaS3, with AgZnGaS3 at 1.90 Å beneath it as cut"}, "method": {"name": "r²SCAN on a slab, with HSE06 for the band edges that are marked so", "program": "dft", "known_error": "In our tests on ten faces, ionisation energies were on average 0.4 eV off in HSE06 and 0.8 in r²SCAN, and up to 1.1 and 1.7 too low (MgO), and seven faces' affinities 0.3 and 0.4 eV off on average, and up to 0.9 and 1.2; the surface energy is untested."}, "notes": ["The cut breaks 3.0 Ag–S (2.55 Å), 3.0 Ga–S (2.34 Å) and 3.0 Zn–S (2.33 Å) bonds per nm², for the two new faces together.", "The slab is bare and stoichiometric. A learned potential (PET-OMat) chose its cut and starting positions, from which r²SCAN relaxed it, with its middle held. A reconstruction may have been missed.", "The remaining notes are on the crystal's structure and ground state.", "r²SCAN puts Cu's and Ag's filled d levels too high, so such a compound's gap is typically 0.6 to 1.1 eV too narrow, and can close."], "values": {"surface_energy_J_per_m2": 0.41, "ionisation_energy_eV": 5.64, "electron_affinity_eV": 4.37, "ionisation_energy_hse06_eV": 6.1, "electron_affinity_hse06_eV": 4.16, "gap_at_face_eV": 1.27, "tensile_surface_stress_averaged_over_directions_N_per_m": 0.6, "outer_atoms_move_out_from_slab_middle_A": {"S": {"least": 0.0, "greatest": 0.46}, "Ga": -0.47, "Zn": -0.48, "Ag": -0.48}}, "structure": {"cell": {"a": 12.933, "b": 3.798, "c": 5.666, "beta": 115.86}, "sites": [["Ag", "2a", 0, 0, 0], ["Zn", "2a", 0.3326, 0, 0.3155], ["Ga", "2a", 0.6638, 0, 0.6643], ["S", "2a", 0.1777, 0, 0.4378], ["S", "2a", 0.4986, 0, 0.6981], ["S", "2a", 0.8182, 0, 0.0662]], "relaxed_in": "r²SCAN", "starting_structure": "a calculated one, made by putting other elements into a structure from the Materials Project or the Crystallography Open Database and relaxing it with the learned potential PET-OMat", "slab": {"atoms": 54, "thickness_A": 17.1, "surface_cell": {"a": 5.67, "b": 11.64, "gamma": 89.9}}}, "ground_state": {"method": "r²SCAN", "program": "dft", "energy_above_hull_meV_per_atom": 22, "magnetic_order": "none"}, "run_times": {"this_property": ["The learned potential PET-OMat, first guess at the structure, which DFT may not use (6 atoms): 8 s on 4 vCPUs (Intel Xeon).", "The learned potential PET-OMat, screening and relaxations of candidate slabs, 5 runs (at most 128 atoms): from 41 s (1 face) to 2.3 min (14 faces) on 16 vCPUs, summing to 5.8 min.", "r²SCAN relaxation in a fixed cell (36 atoms, 6 k-points, cell with vacuum, 5 steps): 55 s on 4 vCPUs (Intel Xeon 6975P-C).", "r²SCAN relaxation in a fixed cell (54 atoms, 6 k-points, cell with vacuum, 5 steps): 38 s on 16 vCPUs (AMD EPYC).", "r²SCAN single point, 10 runs: from 6 s (6 atoms, 104 k-points) to 95 s (24 atoms, 24 k-points, cell with vacuum) on 4 vCPUs, summing to 5.4 min.", "r²SCAN single point, 14 runs: from 26 s (36 atoms, 12 k-points, cell with vacuum) to 4.4 min (72 atoms, 50 k-points, cell with vacuum) on 16 vCPUs (AMD EPYC), summing to 18 min.", "r²SCAN single point with band energies (54 atoms, 8 k-points, bands at 22 k-points, cell with vacuum): 74 s on 16 vCPUs (AMD EPYC).", "r²SCAN single point with band energies, 2 runs (6 atoms, bands at 1 k-point): 10 s (135 k-points) and 13 s (72 k-points) on 4 vCPUs (AMD EPYC).", "HSE06 single point with band energies (6 atoms, 135 k-points, bands at 1 k-point): 27 s on 16 vCPUs (AMD EPYC).", "HSE06 single point (36 atoms, 6 k-points, cell with vacuum): 9.9 min on 16 vCPUs (AMD EPYC).", "Together these used 10 vCPU-hours.", "These runs were for 6 cuts of its faces together."]}}